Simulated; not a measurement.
{"formula": "Hg2AuAlSe4", "space_group": "I-42m", "property": "relaxed structure and formation energy", "method": {"name": "r²SCAN+rVV10", "program": "dft"}, "notes": ["A learned potential took the relaxation's first steps, and DFT finished it. No distortion of lower symmetry was looked for, except any that an order of spins or orbitals brings, so the crystal may be unstable against one.", "The values with spin–orbit coupling rest on a further run, with no atom moved. All the others leave it out.", "The hull is built from a list of measured and predicted phases of these elements, in the same method. Most of those were relaxed by a learned potential and then loosely by DFT, which in a few left the potential's cell as it was.", "In our tests the cohesive energies of 22 transition metals missed by 0.4 eV per atom on average, and a compound carries its elements' errors in proportion.", "Our list of phases has no other structure of this formula, so none was compared."], "caution": "Some of these results are doubtful; see the notes after them.", "structure": {"cell": {"a": 5.987, "c": 11.775}, "sites": [["Hg", "4d", 0, 0.5, 0.25], ["Au", "2a", 0, 0, 0], ["Al", "2b", 0, 0, 0.5], ["Se", "8i", 0.2358, 0.2358, 0.3864]], "relaxed_in": "r²SCAN+rVV10", "before_relaxation": {"source": "a calculated one from the Alexandria database", "space_group": "I-42m", "cell": {"a": 6.082, "c": 12.013}, "sites": [["Hg", "4d", 0, 0.5, 0.25], ["Au", "2a", 0, 0, 0], ["Al", "2b", 0, 0, 0.5], ["Se", "8i", 0.2359, 0.2359, 0.3872]]}}, "values": {"formation_energy_eV_per_atom": -0.38, "energy_above_hull_meV_per_atom": 81, "cohesive_energy_eV_per_atom": 2.86, "band_gap_eV": 0.0, "states_at_fermi_level_per_eV_per_atom": 0.005, "unenhanced_sommerfeld_coefficient_mJ_per_K2_per_mol_of_atoms": 0.011, "density_g_per_cm3": 7.4, "volume_Å3_per_atom": 26.38, "magnetic_order": "none", "formation_energy_with_spin_orbit_eV_per_atom": -0.38, "band_gap_with_spin_orbit_eV": 0.0, "states_at_fermi_level_with_spin_orbit_per_eV_per_atom": 0.002, "dimensions_of_bonding": 3, "is_polar": false, "nearest_neighbours_Å": {"Al–Se": 2.4, "Au–Se": 2.61, "Hg–Se": 2.66}, "neighbours": {"Hg": "4 Se at 2.66 Å [HgSe₄ tetrahedron]", "Au": "4 Se at 2.61 Å [AuSe₄ tetrahedron, angles 105 to 118°]", "Al": "4 Se at 2.40 Å [AlSe₄ tetrahedron]", "Se": "1 Al at 2.40 Å, 1 Au at 2.61 Å and 2 Hg at 2.66 Å"}, "lowest_mixture_of_other_formulas": [{"formula": "HgAl2Se4", "space_group": "I-4", "share_of_atoms": 0.438, "formation_energy_eV_per_atom": -0.813, "structure_is_from": "the Materials Project"}, {"formula": "HgSe", "space_group": "P3_221", "share_of_atoms": 0.375, "formation_energy_eV_per_atom": -0.254, "structure_is_from": "the Materials Project"}, {"formula": "AuSe", "space_group": "C2/m", "share_of_atoms": 0.125, "formation_energy_eV_per_atom": -0.088, "structure_is_from": "the Materials Project"}, {"formula": "Au", "share_of_atoms": 0.062}], "energy_above_that_mixture_meV_per_atom": 81}, "notes_on_the_results": {"notes": ["The states at the Fermi level are averaged over about 0.1 eV. The mesh of k-points doesn't resolve so few, so they and the Sommerfeld coefficient are only rough.", "Through its 4 Se, Hg shares corners with 4 Hg (Hg–Se–Hg 105°), 4 Au and 4 Al. Through its 4 Se, Au shares corners with 8 Hg and 4 Al. Through its 4 Se, Al shares corners with 8 Hg and 4 Au.", "The formation energy is relative to solid Hg, fcc Au, fcc Al and trigonal Se.", "The HgSe in the mixture lies 24 meV per atom below its usual form, which is in space group F-43m (COD 9000047).", "No lower state came from starting with parallel spins.", "Any gap is under 0.05 eV, as the valence and conduction bands touch or nearly do. They are at most 0.01 eV apart.", "With spin–orbit coupling it has no gap, as the valence and conduction bands touch. Without it there is none, as they touch.", "Its bands, in r²SCAN+rVV10, touch or overlap only slightly, and that functional can close a real gap."], "on_the_method": {"known_error": "On compounds with a large volume per atom in our tests, it missed measured formation enthalpies by 0.06 eV per atom and volumes by 1.7% on average. Its competing phases and elements may have used any of our builds. Put on one zero, their energies agreed within 0.13 meV per atom in nine of ten, but about one magnetic run in fifty ended in another state."}}, "run_times": {"relaxation_and_ground_state": ["The learned potential PET-MAD, first guess at the structure, which DFT may not use (8 atoms): 10 s on 4 vCPUs (AMD EPYC).", "r²SCAN+rVV10 single point, 5 runs (8 atoms): from 14 s (147 k-points, light settings) to 36 s (432 k-points) on 4 vCPUs (Intel Xeon), summing to 2.0 min.", "r²SCAN+rVV10 relaxation (8 atoms, 200 k-points, 5 steps): 12 s on 16 vCPUs (Intel Xeon).", "r²SCAN+rVV10 single point with band energies, 2 runs (8 atoms, 200 k-points): 13 s (bands at 113 k-points) and 29 s (bands at 303 k-points) on 16 vCPUs (Intel Xeon).", "r²SCAN+rVV10 single point with band energies (8 atoms, 200 k-points, bands at 10 k-points): 17 s on 4 vCPUs (Intel Xeon).", "r²SCAN+rVV10 single point with density of states (8 atoms, 5×5×5 k-mesh, 10×10×10 k-mesh for the density of states): 16 s on 16 vCPUs (Intel Xeon).", "r²SCAN+rVV10+SOC single point with density of states (8 atoms, 5×5×5 k-mesh, 10×10×10 k-mesh for the density of states): 2.2 min on 16 vCPUs (Intel Xeon).", "r²SCAN+rVV10+SOC single point with band energies (8 atoms, 5×5×5 k-mesh, bands at 9 k-points): 20 s on 16 vCPUs (Intel Xeon).", "Together these used 69 vCPU-minutes."]}}